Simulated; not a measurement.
{"formula": "ErZrSb", "space_group": "I4/mmm", "property": "Mössbauer parameters", "of": {"nucleus": "121Sb"}, "method": {"name": "r²SCAN", "program": "our DFT code", "known_error": "In our tests its isomer shifts missed 16 measured ones by 0.5 mm/s on average, and its quadrupole couplings missed 83 measured ones of various elements, three of them Sb's, by 10% in the median."}, "notes": ["The parameters are for atoms at rest. Velocities are for the γ ray of 37.13 keV. The coupling is eQVzz, for the ground level's tabulated quadrupole moment Q of −543 mb (Stone, IAEA, INDC(NDS)-0833, 2021).", "The hyperfine field rests on the calculated magnetic order, leaves out its orbital and dipolar parts, and isn't given as a value. At Sb in Pd₂MnSb it was 15% too large (Phys. Rev. C 13, OSTI 7362589).", "The isomer shift is against InSb, from the density at the nucleus by a straight line that is fitted to the measured shifts of 16 sites. In our tests that line put InSb itself at +0.47 mm/s, and not at zero. How well it ranks similar crystals hasn't been tested. Any hyperfine field from the 4f moments of Er is left out.", "Spin–orbit coupling is left out, which can move the gradients at and beside Sb. In our tests it moved some heavy elements' by next to nothing, and Bi's in Bi₂Se₃ by over half.", "The gradients are those of the magnetic state, whose order, uneven filling of the orbitals or slight distortion can give a site a gradient or an asymmetry that the structure's symmetry forbids.", "The remaining notes are on the crystal's structure and ground state.", "Er is calculated as trivalent, with its 4f electrons held in the core, so their moment and levels are left out. Its PAW file is pslibrary's, regenerated with an added f projector that was set by agreement with VASP.", "The ground state's values with spin–orbit coupling are our DFT code's without it, plus the changes that VASP finds in r²SCAN, since our DFT code can't add it with our PAW files that hold 4f electrons in the core."], "caution": "The crystal's structure or ground state is in some doubt; see the notes after the results.", "values": {"sites": {"Sb": {"isomer_shift_mm_per_s": 2.16, "quadrupole_coupling_mm_per_s": -0.87, "Vzz_1e21_V_per_m2": 1.99, "asymmetry": 0, "Vzz_axis": "along c (towards a neighbouring Er)", "contact_hyperfine_field_T": null}}}, "structure": {"cell": {"a": 4.252, "c": 16.484}, "sites": [["Er", "4e", 0, 0, 0.1761], ["Zr", "4c", 0, 0.5, 0], ["Sb", "4e", 0, 0, 0.3655]], "relaxed_in": "r²SCAN", "starting_structure": "a calculated one from the Materials Project"}, "ground_state": {"method": "r²SCAN", "program": "our DFT code", "energy_above_hull_meV_per_atom": 0, "magnetic_order_without_4f_moments": "ferromagnetic", "kind_of_order_is_decided_in_this_method": false}, "notes_on_the_results": {"notes": ["At Sb the calculation gives a contact hyperfine field of −0.5 T, counted as positive along the crystal's net spin moment.", "By Löwdin's projections, Sb's valence shell holds 1.45 s and 3.82 p electrons, of which the p orbital along the axis of Vzz holds 1.27 electrons, and the two across it 1.27 each on average. These counts move charge from anions to cations, so they compare only between sites with like neighbours, and to about 0.03 electron. In our tests an imbalance of under 0.2 electron followed the gradient poorly. In a few test crystals an s electron was worth about −19 mm/s of shift, and a p electron +1.", "The remaining notes are on the crystal's structure and ground state.", "The magnetic order is undecided, since the lowest states are too close to rank with confidence. DFT often gives a metal weak moments, outside its 4f shells, that the real one lacks, so this one's may not be real."]}, "run_times": {"this_property": ["Our DFT code, r²SCAN single point with electric field gradients, 2 runs (6 atoms, spin-polarised): 35 s (1,600 k-points) and 51 s (2,700 k-points) on 16 vCPUs (AMD EPYC).", "Our DFT code, r²SCAN single point (6 atoms, 576 k-points, spin-polarised): 36 s on 4 vCPUs (AMD EPYC).", "Together these used 25 vCPU-minutes."]}}